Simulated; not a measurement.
{"formula": "Y3Ir2PtIn2Sn", "space_group": "Amm2", "property": "orbital make-up of the electronic states", "method": {"name": "r²SCAN, with Löwdin's projections of the states", "program": "our DFT code", "known_error": "In our tests on 61 crystals, our DFT code and VASP agreed within 0.05 eV on a centre and 1 point on a share nine times in ten, but another choice of orbitals often changes a share by 10 to 60% of itself, and typically moves a centre by 0.1 eV, or by 0.3 for an early metal's d and 0.7 for a metal's p."}, "notes": ["Our DFT code projects the states on free atoms' orbitals, made orthogonal by Löwdin's method, and our own script averages over energy, so counts and shares are approximate.", "A shell's centre is the mean energy of the middle 80% of its filled states, over all its element's atoms, and its marks are the means around their 10% and 90% points. Its count includes its share of the bonds, so a formally empty shell has one too.", "Energies are from the Fermi level, and states are counted down to −12 eV, or −17 for Y 4d, In 5s, In 5p, Sn 5s and Sn 5p. A shell may have gaps between its marks, so its centre is a mean and needn't be a level. Weight in a distant band can pull a mark far out, and the centre too.", "Densities of states are of both spins, and are converged to about 5%, except beside narrow peaks and in dips. Those at the Fermi level are averaged over about 0.1 eV, so beside a steep edge they take in its tail.", "The rest of the states lies in shells that aren't named, such as most elements' outer s, or in no orbital, as between the atoms. Most metals' empty p shells aren't projected on, so their neighbours' counts and shares take in part of that weight.", "The d shell of Y is wide enough to take in part of the neighbours' states, so its weight in the filled states and at the Fermi level can be too high."], "structure": {"cell": {"a": 3.906, "b": 13.077, "c": 7.511}, "sites": [["Y", "2a", 0, 0, 0], ["Y", "4d", 0, 0.2041, 0.3887], ["Ir", "4e", 0.5, 0.1647, 0.0969], ["Pt", "2a", 0, 0, 0.5908], ["In", "4e", 0.5, 0.1312, 0.7238], ["Sn", "2b", 0.5, 0, 0.3333]], "relaxed_in": "r²SCAN", "starting_structure": "a calculated one from the Open Quantum Materials Database"}, "values": {"filled_shells": {"Y 4d": {"electrons_per_atom": 2.0, "centre_eV": -2.58, "lower_mark_eV": -5.8, "upper_mark_eV": -0.4}, "Ir 5d": {"electrons_per_atom": 8.2, "centre_eV": -2.34, "lower_mark_eV": -3.5, "upper_mark_eV": -1.1}, "Pt 5d": {"electrons_per_atom": 9.0, "centre_eV": -3.64, "lower_mark_eV": -5.0, "upper_mark_eV": -2.3}, "In 5s": {"electrons_per_atom": 1.1, "centre_eV": -6.08, "lower_mark_eV": -7.9, "upper_mark_eV": -2.0}, "In 5p": {"electrons_per_atom": 2.2, "centre_eV": -2.85, "lower_mark_eV": -6.0, "upper_mark_eV": -0.4}, "Sn 5s": {"electrons_per_atom": 1.3, "centre_eV": -8.06, "lower_mark_eV": -9.5, "upper_mark_eV": -3.0}, "Sn 5p": {"electrons_per_atom": 2.8, "centre_eV": -3.27, "lower_mark_eV": -5.8, "upper_mark_eV": -0.5}}, "states_at_the_fermi_level_per_eV_per_atom": 0.72, "mean_states_per_eV_per_atom_in_ranges_from_the_fermi_level": {"−1.5 to 0 eV": 0.54, "−0.3 to 0 eV": 0.58, "0 to 0.3 eV": 0.66, "0 to 1.5 eV": 0.39}, "shares_at_the_fermi_level_percent": {"Y 4d": 37, "In 5p": 21, "Ir 5d": 16, "Sn 5p": 10, "Pt 5d": 4, "In 5s": 1, "Sn 5s": 1, "the rest": 10}, "states_at_the_fermi_level_per_eV_per_atom_of_its_element": {"Y 4d": 0.8, "Ir 5d": 0.52, "Pt 5d": 0.24, "In 5s": 0.038, "In 5p": 0.69, "Sn 5s": 0.035, "Sn 5p": 0.63}}, "ground_state": {"method": "r²SCAN", "program": "our DFT code", "energy_above_hull_meV_per_atom": 20, "magnetic_order": "none"}, "notes_on_the_results": {"notes": ["Within 1.5 eV of the Fermi level the density of states, per eV and atom and averaged over about 0.1 eV, is highest (0.74) at +0.05 eV. Within 1.5 eV of the Fermi level it is lowest (0.20) at +1.20 eV.", "These states are calculated without spin–orbit coupling, which would split In 5p, Ir 5d, Pt 5d and Sn 5p."]}, "run_times": {"this_property": ["Our DFT code, r²SCAN single point with density of states (9 atoms, 324 k-points, 1,700-point k-mesh for the density of states): 47 s on 16 vCPUs (AMD EPYC)."]}}